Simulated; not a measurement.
{"formula": "Gd3NpO4Br4", "space_group": "Amm2", "property": "Mössbauer parameters", "of": {"nucleus": "155Gd"}, "method": {"name": "r²SCAN+rVV10", "program": "dft", "known_error": "In our tests its isomer shifts missed 17 measured ones by 0.02 mm/s on average, of a range of 0.7."}, "notes": ["The parameters are for atoms at rest. Velocities are for the γ ray of 86.5 keV. The coupling is eQVzz, for the ground level's tabulated quadrupole moment Q of +1270 mb (Stone, IAEA, INDC(NDS)-0833, 2021). A site's number counts its element's sites in the structure's order.", "The isomer shift is against a source in SmPd₃, from the density at the nucleus by a straight line that is fitted to the measured shifts of 17 sites. Thirteen of those sites are in closely related silicides, and none is in an oxide. In our tests on three metals, Vzz was 0.4 to 1.6 times the measured one.", "Spin–orbit coupling is left out, which can move the gradients at and beside Gd and Np. In our tests it moved some heavy elements' by next to nothing, and Bi's in Bi₂Se₃ by over half.", "The gradients are those of the magnetic state, whose order, uneven filling of the orbitals or slight distortion can give a site a gradient or an asymmetry that the structure's symmetry forbids.", "The remaining notes are on the crystal's structure and ground state.", "A partly filled 5f shell has several states in r²SCAN, and a calculation can end in one that is up to 0.1 eV per atom above the lowest, with another gap and another ranking of the magnetic orders.", "The ground state's moments on neptunium are the spins alone, without the orbital moments that spin–orbit coupling brings. The real moments on neptunium, and their order, may be quite different, or they may vanish.", "r²SCAN puts the filled 5f levels of neptunium too high and the empty ones too low, so the real gap may be much wider than r²SCAN's, as it was by 1.5 to 2 eV in our tests of three dioxides.", "With spin–orbit coupling a gap in r²SCAN+rVV10 is usually too narrow, so it needn't be nearer the real one than the gap without.", "r²SCAN+rVV10 can choose the wrong magnetic order, or give one to a crystal that really has none."], "caution": "The crystal's structure or ground state is in some doubt; see the notes after the results.", "structure": {"cell": {"a": 3.911, "b": 7.833, "c": 15.884}, "sites": [["Gd", "2a", 0, 0, 0], ["Gd", "4e", 0.5, 0.2508, 0.144], ["Np", "2a", 0, 0, 0.4908], ["O", "2b", 0.5, 0, 0.0729], ["O", "2b", 0.5, 0, 0.5708], ["O", "4d", 0, 0.2507, 0.5718], ["Br", "2a", 0, 0, 0.2455], ["Br", "2a", 0, 0, 0.7418], ["Br", "4e", 0.5, 0.2407, 0.8983]], "relaxed_in": "r²SCAN+rVV10", "starting_structure": "a calculated one, made by putting other elements into a structure from the Materials Project or the Crystallography Open Database and relaxing it with the learned potential PET-OMat"}, "values": {"sites": {"Gd1": {"isomer_shift_mm_per_s": 0.53, "quadrupole_coupling_mm_per_s": 6.64, "Vzz_1e21_V_per_m2": 15.1, "asymmetry": 0.11, "Vzz_axis": "along c"}, "Gd2": {"isomer_shift_mm_per_s": 0.54, "quadrupole_coupling_mm_per_s": 6.99, "Vzz_1e21_V_per_m2": 15.9, "asymmetry": 0.02, "Vzz_axis": "along c"}}, "mean_isomer_shift_mm_per_s": 0.53}, "ground_state": {"method": "r²SCAN+rVV10", "program": "dft", "energy_above_hull_meV_per_atom": 0, "magnetic_order": "antiferromagnetic"}, "notes_on_the_results": {"notes": ["No hyperfine field is given, since in our tests at Eu and Gd its contact part was 3 to 8 times the whole measured field.", "The remaining notes are on the crystal's structure and ground state.", "In its magnetic order, a distortion shifts atoms by up to 0.04 Å, which is averaged out in the structure that is given."]}, "run_times": {"this_property": ["r²SCAN+rVV10 single point with electric field gradients (24 atoms, 96 k-points, spin-polarised): 7.7 min on 16 vCPUs (Intel Xeon)."]}}